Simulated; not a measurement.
{"property": "core-level binding energies and their shifts (XPS)", "molecule": "benzaldehyde", "molecule_name": "benzaldehyde", "structure_from": "One conformer of a single free molecule, which r²SCAN+rVV10 in our DFT code relaxed from the learned potential OrbMol's. Some such vapours are largely dimers, and some of these compounds may never have been made.", "series": ["Core levels of aldehydes and ketones, as free molecules, changing the groups on the carbonyl", "Core levels of substituted benzenes, as free molecules, changing the substituent"], "definition": "A binding energy is the energy that takes one electron out of that atom's core shell, with the other electrons relaxed and the nuclei held, as in the main line of an X-ray photoelectron spectrum (XPS). It counts from the vacuum level. A shift is this line less the other, so that a positive one is a higher binding energy. Its initial-state part is the change in the depth of the shell's Kohn–Sham level without a hole, and its final-state part is the rest, which is negative where the hole is better screened. Satellites, multiplets and vibrations are left out.", "method": "Plane-wave PAW DFT in VASP 6.6.1, in r²SCAN, HSE06, RPBE and PBEsol, all on that one structure, with a cutoff of 450 eV, real-space projectors, Gaussian smearing of 0.05 eV and a cube 17 Å wide, with the Coulomb kernel cut off. The PAW files are O, C and H. Each energy is the difference of two self-consistent total energies, with and without the hole (ΔSCF). The hole is spherical and has no spin, and the rest of the core is frozen. The runs have no spin. The electron leaves the molecule. With a hole the bands' fillings are held, with few or no empty bands, so VASP's warnings of too few bands and of their order are expected. The energy is minimised until a step gains under 3 meV, or for at most 40 steps (twice, if those still gain over 30), in PBEsol from the ground state's orbitals, and then in each other functional from the last one's. That aims at the state which grows out of the ground state, though where the hole pulls an empty level down, electrons can drift into it. Charges are Bader's, from critic2, and count the hole's own. They're only a rough guide to a shift, since a hole makes its atom's basin swell, and the border between two atoms of one element moves easily.", "scale": "The calculation gives only differences, so each functional is made to match one measured line of each element, which no shift depends on: O 1s at 539.9 eV in H2O gas (as given by Ozaki et al., 2016); C 1s at 290.84 eV in CH4 gas (as given by Wang and Chong, 2025).", "known_errors": "Our lab check was on free molecules. r²SCAN missed 90 measured shifts between two gases or two atoms of one by 0.14 eV on average, or 7% of their mean size (HSE06 by 0.16 eV, RPBE by 0.21 eV and PBEsol by 0.17 eV), and by 0.8 at most, and had the right sign in 86 of the 86 of 0.2 eV or more. That met our own marks. On the molecules by which we chose the PAW files, r²SCAN's shifts differed on average from those of all-electron PySCF, whose whole core relaxes, by 0.03 eV for O (2%; 8 molecules; 0.05 eV in the final-state part alone) and 0.05 eV for C (1%; 10 molecules; 0.03 eV in the final-state part alone). A line also depends on its structure: bonds 0.02 Å shorter moved one molecule's Hf 4f by 0.22 eV.", "lines": [{"line": "O 1s", "atom": "O1", "which_is": "O bonded to C", "atoms_like_it_with_itself": 1, "bond_lengths_ang": {"C": [1.21]}, "binding_energy_eV": {"r²SCAN": 537.4, "HSE06": 537.4, "RPBE": 537.31, "PBEsol": 537.5}, "shifts": [{"from": "free H2O's O bonded to 2 H", "eV": {"r²SCAN": -2.5, "HSE06": -2.5, "RPBE": -2.59, "PBEsol": -2.4}, "initial-state_part_in_r²SCAN_eV": -0.19, "final-state_part_in_r²SCAN_eV": -2.31}], "in_r²SCAN": {"bader_charge_without_and_with_the_hole_e": [-1.13, -0.66]}}, {"line": "C 1s", "atom": "C2", "which_is": "C bonded to H, O and C", "atoms_like_it_with_itself": 1, "bond_lengths_ang": {"H": [1.11], "O": [1.21], "C": [1.47]}, "binding_energy_eV": {"r²SCAN": 293.03, "HSE06": 293.25, "RPBE": 292.79, "PBEsol": 292.98}, "shifts": [{"from": "free CH4's C bonded to 4 H", "eV": {"r²SCAN": 2.19, "HSE06": 2.41, "RPBE": 1.95, "PBEsol": 2.14}, "initial-state_part_in_r²SCAN_eV": 3.05, "final-state_part_in_r²SCAN_eV": -0.86}], "in_r²SCAN": {"bader_charge_without_and_with_the_hole_e": [1.0, -0.1]}}, {"line": "C 1s", "atom": "C3", "which_is": "C bonded to 3 C", "atoms_like_it_with_itself": 1, "bond_lengths_ang": {"C": [1.39, 1.4, 1.47]}, "binding_energy_eV": {"r²SCAN": 290.78, "HSE06": 290.83, "RPBE": 290.66, "PBEsol": 290.89}, "shifts": [{"from": "free CH4's C bonded to 4 H", "eV": {"r²SCAN": -0.06, "HSE06": -0.01, "RPBE": -0.18, "PBEsol": 0.05}, "initial-state_part_in_r²SCAN_eV": 1.3, "final-state_part_in_r²SCAN_eV": -1.36}], "in_r²SCAN": {"bader_charge_without_and_with_the_hole_e": [0.02, -1.24]}}, {"line": "C 1s", "atom": "C4", "which_is": "C bonded to H and 2 C", "atoms_like_it_with_itself": 2, "bond_lengths_ang": {"H": [1.08], "C": [1.38, 1.4]}, "binding_energy_eV": {"r²SCAN": 290.63, "HSE06": 290.68, "RPBE": 290.52, "PBEsol": 290.72}, "shifts": [{"from": "free CH4's C bonded to 4 H", "eV": {"r²SCAN": -0.21, "HSE06": -0.16, "RPBE": -0.32, "PBEsol": -0.12}, "initial-state_part_in_r²SCAN_eV": 1.23, "final-state_part_in_r²SCAN_eV": -1.44}], "in_r²SCAN": {"bader_charge_without_and_with_the_hole_e": [-0.06, -1.22], "range_of_the_like_atoms'_initial-state_shifts_from_this_one_eV": [0.0, 0.15]}}, {"line": "C 1s", "atom": "C5", "which_is": "C bonded to H and 2 C", "atoms_like_it_with_itself": 2, "bond_lengths_ang": {"H": [1.08], "C": [1.38, 1.39]}, "binding_energy_eV": {"r²SCAN": 290.73, "HSE06": 290.76, "RPBE": 290.62, "PBEsol": 290.81}, "shifts": [{"from": "free CH4's C bonded to 4 H", "eV": {"r²SCAN": -0.11, "HSE06": -0.08, "RPBE": -0.22, "PBEsol": -0.03}, "initial-state_part_in_r²SCAN_eV": 1.24, "final-state_part_in_r²SCAN_eV": -1.35}], "in_r²SCAN": {"bader_charge_without_and_with_the_hole_e": [-0.05, -1.22]}}, {"line": "C 1s", "atom": "C6", "which_is": "C bonded to H and 2 C", "atoms_like_it_with_itself": 1, "bond_lengths_ang": {"H": [1.08], "C": [1.39, 1.39]}, "binding_energy_eV": {"r²SCAN": 290.76, "HSE06": 290.8, "RPBE": 290.64, "PBEsol": 290.83}, "shifts": [{"from": "free CH4's C bonded to 4 H", "eV": {"r²SCAN": -0.08, "HSE06": -0.04, "RPBE": -0.2, "PBEsol": -0.01}, "initial-state_part_in_r²SCAN_eV": 1.36, "final-state_part_in_r²SCAN_eV": -1.44}], "in_r²SCAN": {"bader_charge_without_and_with_the_hole_e": [0.0, -1.24]}}], "agreement_of_the_functionals": {"shifts_whose_sign_they_agree_on": 3, "shifts_whose_sign_they_disagree_on": 0, "other_shifts_within_0.1_eV_of_zero_in_one_or_more": 3, "their_mean_span": "0.24 eV, or 28% of the shifts' mean size"}, "structure": {"about": "In Å. The atoms with lines are numbered.", "atoms": ["O1 0.00 0.00 0.00", "C2 -0.84 0.85 -0.14", "C3 -2.30 0.62 -0.08", "C4 -2.80 -0.67 0.14", "C5 -4.17 -0.87 0.19", "C6 -5.04 0.21 0.02", "C -4.54 1.49 -0.21", "C -3.17 1.69 -0.26", "H -0.56 1.91 -0.32", "H -2.10 -1.48 0.27", "H -4.57 -1.86 0.36", "H -6.11 0.05 0.06", "H -5.22 2.32 -0.34", "H -2.77 2.68 -0.43"]}, "run_times": ["the ground state of a molecule in VASP, in PBEsol and then RPBE and then r²SCAN and then HSE06 (14 atoms): 174 s on 16 vCPUs (AMD EPYC).", "a core hole of a molecule in VASP, in PBEsol and then RPBE and then r²SCAN and then HSE06, 6 runs (14 atoms): 184 to 308 s each on 16 vCPUs (AMD EPYC)."]}